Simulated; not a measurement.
{"series": "Permittivity and gap: perovskite SrMO₃ with 1 Sc for M and 1 Ta for M in 8 formula units, in the lowest arrangement found, stress-free", "what_changes": "M", "about": "These values are gathered from the members' own records, and the series may have further members that aren't given here. A pair of members is compared in the methods that have both. The methods disagree on it if two put it in opposite orders, each by more than any stated margin, and it's otherwise too close to tell if one is within that margin. Signs are counted likewise. A percentage is null where the mean size is within the margin. Agreement between methods doesn't show that they're right.", "quantities": [{"quantity": "1000 over the mean static permittivity", "methods_and_checks": [{"for": ["Hf", "Zr"], "about": "DFT in VASP at 0 K, in small ordered cells, from structures that the learned potential PET-MAD proposed. Each functional has its own relaxations. A ferroelectric cell's permittivity is that of one frozen domain. So a dopant or strain that makes it more polar can lower it here, and yet raise it at room temperature, by bringing the Curie point nearer. No such permittivity has a check against measurements. Of the checks against measurements that bear on such cells, r²SCAN+rVV10 passed 2 and missed 1, as the members' records say. It missed the check of changes with doping and alloying. A doped cell is one arrangement in one shape of cell, either of which can decide the sign of a change."}, {"for": ["Ti"], "about": "DFT in VASP at 0 K, in small ordered cells, from structures that the learned potential PET-MAD proposed. Each functional has its own relaxations. A ferroelectric cell's permittivity is that of one frozen domain. So a dopant or strain that makes it more polar can lower it here, and yet raise it at room temperature, by bringing the Curie point nearer. No such permittivity has a check against measurements. Of the checks against measurements that bear on such cells, r²SCAN+rVV10 passed 2 and missed 3, as the members' records say. It missed the check of changes with doping and alloying. A doped cell is one arrangement in one shape of cell, either of which can decide the sign of a change. Undoped SrTiO₃ is slightly ferroelectric here in r²SCAN+rVV10 and PBEsol, but not in the LDA, so a change that undoes this can raise its permittivity. The real crystal isn't polar even when cold, because of its ions' quantum motion, which is left out here."}], "members": [{"member": "Hf", "note": "As the cell repeats, its added Ta and Sc atoms form endless rows of sites under 4 Å apart.", "r²SCAN+rVV10": 33.4, "PBEsol": 30.6, "LDA": 33.4}, {"member": "Ti", "note": "As the cell repeats, its added Ta and Sc atoms form endless rows of sites under 4 Å apart. Its own record lists a doubt.", "r²SCAN+rVV10": 6.0, "PBEsol": 6.2}, {"member": "Zr", "note": "As the cell repeats, its added Ta and Sc atoms form endless rows of sites under 4 Å apart. Its own record lists a doubt.", "r²SCAN+rVV10": 27.9, "PBEsol": 25.8, "LDA": 29.3}]}, {"quantity": "the permittivity between fields of ±1 MV/cm along the most polarisable axis", "methods_and_checks": [{"for": ["Hf", "Zr"], "about": "DFT in VASP at 0 K, in small ordered cells, from structures that the learned potential PET-MAD proposed. Each functional has its own relaxations. For such cells it has no check against measurements. A doped cell is one arrangement in one shape of cell, either of which can decide the sign of a change."}, {"for": ["Ti"], "about": "DFT in VASP at 0 K, in small ordered cells, from structures that the learned potential PET-MAD proposed. Each functional has its own relaxations. Of the checks against measurements that bear on such cells, r²SCAN+rVV10 passed none and missed 1, as the members' records say. A doped cell is one arrangement in one shape of cell, either of which can decide the sign of a change."}], "members": [{"member": "Hf", "note": "As the cell repeats, its added Ta and Sc atoms form endless rows of sites under 4 Å apart.", "r²SCAN+rVV10": 30.8, "PBEsol": 33.3, "LDA": 30.3}, {"member": "Ti", "note": "As the cell repeats, its added Ta and Sc atoms form endless rows of sites under 4 Å apart. The field switches it in r²SCAN+rVV10 and PBEsol. Its own record lists a doubt.", "r²SCAN+rVV10": 161.0, "PBEsol": 179.0}, {"member": "Zr", "note": "As the cell repeats, its added Ta and Sc atoms form endless rows of sites under 4 Å apart. Its own record lists a doubt.", "r²SCAN+rVV10": 35.6, "PBEsol": 38.9, "LDA": 33.1}]}, {"quantity": "the gap, in eV", "methods_and_checks": ["DFT in VASP at 0 K, in small ordered cells, from structures that the learned potential PET-MAD proposed. Each functional has its own relaxations, but for the hybrids and any G₀W₀, which are on the r²SCAN+rVV10 structures. Of the checks against measurements that bear on such cells, HSE06 passed 1 and missed none, as the members' records say. A doped cell is one arrangement in one shape of cell, either of which can decide the sign of a change."], "members": [{"member": "Hf", "note": "As the cell repeats, its added Ta and Sc atoms form endless rows of sites under 4 Å apart.", "r²SCAN+rVV10": 4.01, "PBEsol": 3.49, "LDA": 3.44, "HSE06": 5.1, "dielectric-dependent hybrid": 5.59}, {"member": "Ti", "note": "As the cell repeats, its added Ta and Sc atoms form endless rows of sites under 4 Å apart. Its own record lists a doubt.", "r²SCAN+rVV10": 2.33, "PBEsol": 1.98, "LDA": 1.89, "HSE06": 3.44, "dielectric-dependent hybrid": 3.51}, {"member": "Zr", "note": "As the cell repeats, its added Ta and Sc atoms form endless rows of sites under 4 Å apart. Its own record lists a doubt.", "r²SCAN+rVV10": 3.84, "PBEsol": 3.31, "LDA": 3.29, "HSE06": 4.92, "dielectric-dependent hybrid": 5.34}], "agreement": {"margin": 0.02, "all methods": {"on_each_member's_sign": {"agree": 3, "disagree": 0}, "on_each_pair's_order": {"agree": 3, "disagree": 0}}, "PBEsol against r²SCAN+rVV10": {"on_each_member's_sign": {"agree": 3, "disagree": 0}, "on_each_pair's_order": {"agree": 3, "disagree": 0}, "mean_difference": -0.467, "mean_absolute_difference_as_percent_of_the_mean_size": 13.8, "mean_absolute_difference_in_changes_between_members_as_percent_of_their_mean_size": 10.7}, "LDA against r²SCAN+rVV10": {"on_each_member's_sign": {"agree": 3, "disagree": 0}, "on_each_pair's_order": {"agree": 3, "disagree": 0}, "mean_difference": -0.52, "mean_absolute_difference_as_percent_of_the_mean_size": 15.3, "mean_absolute_difference_in_changes_between_members_as_percent_of_their_mean_size": 7.7}, "HSE06 against r²SCAN+rVV10": {"on_each_member's_sign": {"agree": 3, "disagree": 0}, "on_each_pair's_order": {"agree": 3, "disagree": 0}, "mean_difference": 1.09, "mean_absolute_difference_as_percent_of_the_mean_size": 32.2, "mean_absolute_difference_in_changes_between_members_as_percent_of_their_mean_size": 1.8}, "dielectric-dependent hybrid against r²SCAN+rVV10": {"on_each_member's_sign": {"agree": 3, "disagree": 0}, "on_each_pair's_order": {"agree": 3, "disagree": 0}, "mean_difference": 1.42, "mean_absolute_difference_as_percent_of_the_mean_size": 41.8, "mean_absolute_difference_in_changes_between_members_as_percent_of_their_mean_size": 23.8}}}]}